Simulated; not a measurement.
{"formula": "Sr2RhTaO6", "space_group": "I4/m", "property": "point defect", "of": {"defect": "interstitial H"}, "method": {"name": "r²SCAN supercell at one k-point, searched from several starting structures in PBEsol, corrected for its size, and set against HSE06's band edges", "program": "VASP 6.6.1, with our DFT code for the band edges and the permittivity, and pydefect 0.10.1 for the correction"}, "notes": ["Charges from +1 to −1 were calculated, in a supercell of 60 atoms whose images lie 9.7 Å apart. There, at one mean-value k-point, away from Γ, VASP relaxed 13 defect structures with PBEsol, and then, with r²SCAN, the best at each charge that the defect held. A relaxation stops, often at its first step in the second functional, once it is predicted to gain under 4 meV more in the first or 8 meV in the second, and that gain is counted. One that runs out of steps may have up to 50 meV left. The size correction (after Kumagai and Oba) uses a static permittivity of 18 to 21 by axis.", "The remaining notes are on the crystal's structure and ground state.", "In our tests on compounds of Rh, Ir, Pd, Pt or Au with oxygen or a halogen, the gap in r²SCAN was typically 30 to 50% narrower than HSE06's, which may itself be too wide."], "caution": "Some of these results are doubtful; see the notes after them.", "values": {"host_band_gap_eV": 3.02, "stable_charges": [1, 0, -1], "transition_levels": [{"charges": "+1/0", "above_valence_band_eV": 2.45, "below_conduction_band_eV": 0.57, "kind": "electron localised at the defect"}, {"charges": "0/-1", "above_valence_band_eV": null, "below_conduction_band_eV": null}], "formation_energy_with_fermi_level_at_valence_band_top_eV": {"+1": -0.1, "0": 2.34, "-1": 5.18}, "formation_energy_with_fermi_level_in_mid_gap_eV": 1.41, "growth_for_these_energies": {"favours_the_defect": "most", "chemical_potentials_from_elements_at_0_K_eV": {"H": -0.78}, "in_equilibrium_with": ["elemental Rh", "solid Sr(OH)₂ from the Materials Project", "solid Sr(OH)₂·H₂O from the Materials Project", "solid Sr₂Ta₂O₇ from the Materials Project"]}, "unpaired_electrons": {"+1": 0, "0": 1, "-1": 0}, "capture_of_a_carrier": {"charge_before": 0, "captures": "hole", "zero_phonon_line_eV": 2.45, "relaxation_energy_eV": 0.85, "mean_phonon_energy_meV": 72, "huang_rhys_factor": 11.8, "classical_barrier_to_nonradiative_capture_eV": 0.75, "emission_peak_if_radiative_eV": 1.59, "emission_width_at_300_K_eV": 0.62}}, "structure": {"cell": {"a": 5.593, "c": 8.001}, "sites": [["Sr", "4d", 0, 0.5, 0.25], ["Rh", "2a", 0, 0, 0], ["Ta", "2b", 0, 0, 0.5], ["O", "4e", 0, 0, 0.2534], ["O", "8h", 0.2157, 0.2913, 0]], "relaxed_in": "r²SCAN", "starting_structure": "a calculated one, made by putting other elements into a structure from the Materials Project or the Crystallography Open Database and relaxing it with the learned potential PET-OMat"}, "ground_state": {"method": "r²SCAN", "program": "our DFT code", "energy_above_hull_meV_per_atom": 0, "magnetic_order": "none"}, "notes_on_the_results": {"notes": ["Aligned by the mean electrostatic potential, HSE06's valence-band top lies 0.98 eV below r²SCAN's, and its conduction-band bottom 0.54 eV above r²SCAN's, whose gap is 1.50 eV with the supercell's settings. These values leave out spin–orbit coupling, which narrows the ground state's gap by 0.04 eV. Unless it is said below, a deep level stays put while those edges move, so its depth changes by that edge's shift.", "At the level (+1/0) the electron is localised on a single Rh (one with 6 O neighbours). Its energy is taken from the orbital that it fills, in the distorted cell with that orbital empty, since r²SCAN would spread it out, and moves with the conduction-band bottom from r²SCAN to HSE06. The level (0/−1) isn't settled, since if the localised electron comes out too deep, it comes out too near the conduction band. The crossing (+1/−1) doesn't depend on that, and lies 2.64 eV above the valence-band top.", "At a charge of +1, it has 1 O at 1.00 Å. At a charge of −1, it has 1 Ta at 1.77 Å, 2 O at 2.09 Å and 2 Sr at 2.28 Å. At a charge of 0 the defect has the localised electron. 62% of its orbital is on one Rh, with 15% in all on two O nearby. The Rh's 6 bonds to O, of 2.00 to 2.07 Å, lengthen by between 0.02 and 0.19 Å.", "From H₂ gas at 1000 K and 1 bar, whatever else that would form, H⁺ costs −0.17 eV with the Fermi level at the valence-band top.", "At a charge of 0 the defect can capture a hole from the valence-band top, which frees 2.45 eV. The atoms then move, by 2.0 amu^½ Å in mass-weighted distance, and give 0.85 eV to phonons, so the emission peaks at 1.59 eV. Of that relaxation, 0.19 eV is the correction for the cell's size, mostly for the ions' polarisation beyond it. The motion and its forces are only those within the cell. By the forces that set off that motion, the phonons' mean energy is 72 meV, and so the Huang–Rhys factor is 12. That makes the band 0.58 eV wide at half its height in the cold, and 0.62 eV at 300 K. The two states' parabolas cross 0.75 eV up, which is the classical barrier to capture without light. Any error in HSE06's gap passes into these energies. Stiff modes rule the phonons' mean energy, so the Huang–Rhys factor is a lower bound. The hole is taken from its band's edge, though by this method it first traps itself in this crystal, by 0.22 eV, which would lower the zero-phonon line by as much. In our tests in GaN, this method's emission peaks were 0.15 to 0.9 eV too low.", "By this method an electron also traps itself in the perfect crystal, by 0.18 eV, so no more than the rest of its depth binds it to the defect.", "These numbers aren't settled, and are only for information. Counted from the valence-band top, the runs put the level (0/−1) at 2.83 eV.", "H₂ and O₂ are taken as no richer than at 1000 K and 1 bar, and all else is at 0 K. Steam and hydrogen's other gaseous compounds are counted only as solids at 0 K, so in a crystal that hydrogen reduces easily the true formation energy is higher. With the Fermi level less than 0.10 eV above the valence-band top its energy is below zero, so it would form until it had pushed the Fermi level back.", "The charge 0 is stable by only 0.19 eV, which is within this method's error, so it may not be stable at all. Only its likeliest places were calculated, so a lower one may have been missed. Only the nearest neighbours are listed, so longer bonds may be left out. In such a compound of Rh and Ta, HSE06's gap may be too wide as well as too narrow, and the levels' depths err with it. The edges' error also passes into the formation energies of charged states, and of those with a shallow or localised carrier.", "Another form of this crystal is 1 meV per atom lower, so this one may be unstable to a distortion that this supercell can't hold."], "on_the_method": {"known_error": "This sort of defect wasn't checked systematically, but donors' levels deeper than 0.1 eV were 0.4 eV from measured ones on average, and anion vacancies' 0.6 eV; formation energies were 0.5 eV off for Schottky and Frenkel pairs, nearly all in halides, and a like calculation of neutral oxygen vacancies was 0.8 eV off."}}, "run_times": {"this_property": ["Our DFT code, HSE06 single point with band energies (10 atoms, 4×4×4 k-mesh, bands at 3 k-points): 24 s on 16 vCPUs (AMD EPYC).", "Our DFT code, r²SCAN single point with band energies (10 atoms, 6×6×6 k-mesh, bands at 4 k-points): 12 s on 4 vCPUs (AMD EPYC).", "Our DFT code, r²SCAN DFPT Γ-point phonons, permittivity and Born charges with their ground state (10 atoms, 5×5×5 k-mesh, further k-points of its own for the field's response): 26 s on 16 vCPUs (AMD EPYC).", "pydefect, finite-size charge corrections, 21 runs: 2 to 3 s each on 4 vCPUs (AMD EPYC), summing to 44 s.", "Its runs, timed or not, include those on the perfect crystal, and any on an element, but not those behind its hull of competing phases."]}}